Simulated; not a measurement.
{"formula": "Mg2CdO3", "space_group": "P-3m1", "property": "point defect", "of": {"defect": "Cl on O's site", "site": ["O", "2d", "1/3", "2/3", 0.8055]}, "method": {"name": "r²SCAN supercell at one k-point, searched from several starting structures in PBEsol, corrected for its size, and set against HSE06's band edges", "program": "VASP 6.6.1, with our DFT code for the band edges and the permittivity, and pydefect 0.10.1 for the correction"}, "notes": ["Charges from +1 to −1 were calculated, in a supercell of 72 atoms whose images lie 9.9 Å apart. There, at one mean-value k-point, away from Γ, VASP relaxed eleven defect structures with PBEsol, and then, with r²SCAN, the best at each charge that the defect held. A relaxation stops, often at its first step in the second functional, once it is predicted to gain under 4 meV more in the first or 8 meV in the second, and that gain is counted. One that runs out of steps may have up to 50 meV left. The size correction (after Kumagai and Oba) uses a static permittivity of 12.3 to 13.3 by axis. Of two sites it is on the one that is lowest at a charge of +1, by 0.10 eV in PBEsol. Its other charges were started only there, and on another site its levels may differ.", "The remaining notes are on the crystal's structure and ground state.", "The gap in r²SCAN is typically 20 to 30% too narrow, by our tests."], "caution": "Some of these results are doubtful; see the notes after them.", "structure": {"cell": {"a": 3.08, "c": 7.702}, "sites": [["Mg", "2d", "1/3", "2/3", 0.344], ["Cd", "1a", 0, 0, 0], ["O", "1b", 0, 0, 0.5], ["O", "2d", "1/3", "2/3", 0.8055]], "relaxed_in": "r²SCAN", "starting_structure": "a calculated one from the Open Quantum Materials Database"}, "values": {"host_band_gap_eV": 3.65, "stable_charges": [1, 0], "further_charges_may_be_stable": true, "transition_levels": [{"charges": "+1/0", "above_valence_band_eV": 3.62, "below_conduction_band_eV": 0.03, "kind": "shallow donor"}], "formation_energy_with_fermi_level_at_valence_band_top_eV": {"+1": 0.11, "0": 3.73}, "formation_energy_with_fermi_level_in_mid_gap_eV": 1.94, "growth_for_these_energies": {"favours_the_defect": "most", "chemical_potentials_from_elements_at_0_K_eV": {"Cl": -2.08, "O": -2.51}, "in_equilibrium_with": ["the phases into which the crystal would decompose, in its place", "elemental Cd", "solid CdO from the Materials Project", "solid Cd₃O₂Cl₂ from the Materials Project"]}}, "ground_state": {"method": "r²SCAN", "program": "our DFT code", "energy_above_hull_meV_per_atom": 53, "magnetic_order": "none"}, "notes_on_the_results": {"notes": ["Aligned by the mean electrostatic potential, HSE06's valence-band top lies 0.80 eV below r²SCAN's, and its conduction-band bottom 0.13 eV above r²SCAN's, whose gap is 2.72 eV with the supercell's settings. Unless it is said below, a deep level stays put while those edges move, so its depth changes by that edge's shift.", "The level (+1/0) is shallow: no deeper state of its electron was found by a search that began in PBEsol, and a hydrogen-like model with a calculated band mass of 0.33 free-electron masses binds it by roughly 0.026 eV.", "At a charge of +1, it has 3 Mg at 2.37 Å and 3 Cd at 2.50 Å, where O had 3 Mg at 2.12 Å and 3 Cd at 2.32 Å.", "These energies put the crystal 53 meV per atom above its competing phases of other formulas, so it is taken as level with them, which narrows the chemical potentials' range or fixes them.", "At a charge of −1 the extra electrons spread widely from each of the search's usual starting structures that settled in PBEsol, whose conduction band lies too low. So four distorted starting structures were relaxed again at a k-point where that band lies 0.57 eV higher. None gave a settled structure with those electrons localised in the gap. A DX centre isn't ruled out.", "Cl₂ and O₂ are taken as no richer than at 1000 K and 1 bar, and all else is at 0 K. No growth is in equilibrium with so unstable a crystal. Its own atoms' chemical potentials are on average 0.05 eV higher than those that are used, and one element's may be many times that, which would shift the formation energies, but not the levels.", "Only the nearest neighbours are listed, so longer bonds may be left out. HSE06 often makes so wide a gap too narrow, by a few tenths of an eV or, in the widest, by over 2 eV, so levels may lie further from one edge or both than is given, and one just inside the true gap may be missed. The edges' error also passes into the formation energies of charged states, and of those with a shallow or localised carrier."], "on_the_method": {"known_error": "Twenty donors' levels were 0.15 eV from measured ones on average, but the seven deeper than 0.1 eV were 0.4 off and the worst 1.4; formation energies were 0.5 eV off for Schottky and Frenkel pairs, nearly all in halides, and a like calculation of neutral oxygen vacancies was 0.8 eV off."}}, "run_times": {"this_property": ["Our DFT code, r²SCAN single point (6 atoms, 144 k-points): 4 s on 4 vCPUs (Intel Xeon 6975P-C).", "Our DFT code, HSE06 single point with band energies (6 atoms, 144 k-points, bands at 3 k-points): 22 s on 16 vCPUs (Intel Xeon).", "Our DFT code, r²SCAN single point with band energies (6 atoms, 400 k-points, bands at 4 k-points): 8 s on 4 vCPUs (Intel Xeon).", "Our DFT code, r²SCAN DFPT Γ-point phonons, permittivity and Born charges with their ground state (6 atoms, 243 k-points, further k-points of its own for the field's response): 14 s on 16 vCPUs (AMD EPYC).", "pydefect, finite-size charge corrections, 11 runs: 2 to 3 s each on 4 vCPUs (AMD EPYC), summing to 25 s.", "Its runs, timed or not, include those on the perfect crystal, and any on an element, but not those behind its hull of competing phases."]}}